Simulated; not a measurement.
{"formula": "Cs3AuHCl", "space_group": "P2_1/m", "property": "relaxed structure and formation energy", "method": {"name": "r²SCAN+rVV10", "program": "our DFT code"}, "notes": ["A learned potential took the relaxation's first steps, and DFT finished it. No distortion of lower symmetry was looked for, except any that an order of spins or orbitals brings, so the crystal may be unstable against one.", "The values with spin–orbit coupling rest on a further run, with no atom moved. All the others leave it out. In our tests on six compounds, our DFT code and VASP differed by 0.01 eV per atom on average in the coupling's effect on the formation energy.", "The hull is built from a list of measured and predicted phases of these elements, in the same method. Most of those were relaxed by a learned potential and then loosely by DFT, which in a few left the potential's cell as it was.", "In our tests the cohesive energies of 22 transition metals missed by 0.4 eV per atom on average, and a compound carries its elements' errors in proportion.", "A label such as Cs1 counts that element's sites, in the structure's order.", "The formation energy is relative to bcc Cs, fcc Au, H₂ molecules and Cl₂ molecules.", "Our list of phases has no other structure of this formula, so none was compared.", "In our tests on compounds of Rh, Ir, Pd, Pt or Au with oxygen or a halogen, the gap in r²SCAN+rVV10 was typically 30 to 50% narrower than HSE06's, which may itself be too wide."], "caution": "Some of these results are doubtful; see the notes after them.", "structure": {"cell": {"a": 8.334, "b": 4.699, "c": 12.398, "beta": 102.48}, "sites": [["Cs", "2e", -0.061, 0.25, 0.324], ["Cs", "2e", 0.2762, 0.25, 0.9841], ["Cs", "2e", 0.4517, 0.25, 0.3288], ["Au", "2e", 0.8518, 0.25, 0.8212], ["H", "2e", 0.625, 0.25, 0.1398], ["Cl", "2e", 0.2626, 0.25, 0.5516]], "relaxed_in": "r²SCAN+rVV10", "before_relaxation": {"source": "a calculated one from the Alexandria database", "space_group": "P2_1/m", "cell": {"a": 9.288, "b": 5.351, "c": 11.078, "beta": 108.21}, "sites": [["Cs", "2e", 0.0093, 0.25, 0.3033], ["Cs", "2e", 0.3107, 0.25, 0.9719], ["Cs", "2e", 0.5798, 0.25, 0.366], ["Au", "2e", 0.732, 0.25, 0.7553], ["H", "2e", 0.6494, 0.25, 0.1257], ["Cl", "2e", 0.1852, 0.25, 0.6211]]}}, "values": {"formation_energy_eV_per_atom": -0.92, "energy_above_hull_meV_per_atom": 67, "cohesive_energy_eV_per_atom": 2.55, "band_gap_eV": 2.41, "gap_is_direct": false, "least_direct_gap_eV": 2.48, "density_g_per_cm3": 4.43, "volume_Å3_per_atom": 39.51, "magnetic_order": "none", "formation_energy_with_spin_orbit_eV_per_atom": -0.899, "band_gap_with_spin_orbit_eV": 2.36, "least_direct_gap_with_spin_orbit_eV": 2.41, "dimensions_of_bonding": 3, "is_polar": false, "nearest_neighbours_Å": {"Cs–H": 3.01, "Cs–Cl": 3.44, "Cs–Au": 3.63}, "neighbours": {"Cs1": "1 H at 3.08 Å, 3 Cl (2 at 3.44 and 1 at 3.46 Å) and 2 Au at 3.63 Å [CsHCl₃, all to one side, with angles of 85, 86, 90 and 174°]", "Cs2": "3 H (2 at 3.02 and 1 at 3.12 Å) and 3 Au (1 at 3.67 and 2 at 3.69 Å)", "Cs3": "1 H at 3.01 Å, 3 Cl (2 at 3.44 and 1 at 3.46 Å) and 2 Au at 3.65 Å [CsHCl₃, with angles of 86, 93 and 178°]", "Au": "7 Cs at 3.63 to 3.69 Å", "H": "5 Cs at 3.01 to 3.12 Å [distorted HCs₅ trigonal bipyramid]", "Cl": "6 Cs (4 at 3.44 and 2 at 3.46 Å) [ClCs₆ trigonal prism]"}, "lowest_mixture_of_other_formulas": [{"formula": "CsCl", "space_group": "Pm-3m", "share_of_atoms": 0.333, "formation_energy_eV_per_atom": -2.341, "structure_is_from": "the Materials Project"}, {"formula": "CsH", "space_group": "Pm-3m", "share_of_atoms": 0.333, "formation_energy_eV_per_atom": -0.3, "structure_is_from": "the Materials Project"}, {"formula": "CsAu", "space_group": "Cmcm", "share_of_atoms": 0.333, "formation_energy_eV_per_atom": -0.321, "structure_is_from": "Alexandria"}], "energy_above_that_mixture_meV_per_atom": 67}, "notes_on_the_results": {"notes": ["The crystal's relaxation moved far from the starting structure.", "The CsH in the mixture lies 7 meV per atom below a measured form, which is in space group Fm-3m (COD 9008622).", "The CsAu in the mixture lies 4 meV per atom below a measured form, which is in space group Pm-3m (COD 1517937).", "No moments survive from a start with parallel spins.", "The band gap is indirect, from the zone-boundary point k = (0.5, 0.5, −0.5) to Γ. The least direct gap lies at the zone-boundary point k = (0.5, 0.5, −0.5). Here k is in the reciprocal axes of the conventional cell."], "on_the_method": {"known_error": "On compounds with a large volume per atom in our tests, it missed measured formation enthalpies by 0.06 eV per atom and volumes by 1.7% on average. Its competing phases and elements may have used any of our builds. Put on one zero, their energies agreed within 0.13 meV per atom in nine of ten, but about one magnetic run in fifty ended in another state."}}, "run_times": {"relaxation_and_ground_state": ["The learned potential PET-MAD, first guess at the structure, which DFT may not use (12 atoms): 15 s on 4 vCPUs (AMD EPYC).", "Our DFT code, r²SCAN+rVV10 single point, 2 runs (12 atoms): 10 s (18 k-points) and 33 s (24 k-points, spin-polarised) on 4 vCPUs (Intel Xeon).", "Our DFT code, r²SCAN+rVV10 relaxation, 3 runs (12 atoms): from 7 s (24 k-points, 2 steps) to 21 s (24 k-points, 12 steps) on 16 vCPUs (Intel Xeon), summing to 45 s.", "Our DFT code, r²SCAN+rVV10 single point with band energies, 2 runs (12 atoms, 24 k-points): 13 s (bands at 73 k-points) and 13 s (bands at 22 k-points) on 16 vCPUs (Intel Xeon).", "Our DFT code, r²SCAN+rVV10 single point with band energies (12 atoms, 24 k-points, bands at 11 k-points): 17 s on 4 vCPUs (Intel Xeon).", "Our DFT code, r²SCAN+rVV10+SOC single point with band energies (12 atoms, 18 k-points, bands at 10 k-points): 17 s on 16 vCPUs (Intel Xeon).", "Together these used 28 vCPU-minutes."]}}